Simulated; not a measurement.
{"formula": "Mn(HSO4)2", "space_group": "P2_1/c", "property": "Bader charges", "method": {"name": "r²SCAN+U (U = 1.7 eV on Mn), with Bader's analysis of the density", "program": "our DFT code", "known_error": "In our tests on over 100 crystals, our DFT code's and VASP's mean charges of an element differed by 0.01 e in the median, and by about 0.3 e at most, in perchlorates, where our DFT code's match a calculation with all the electrons."}, "notes": ["Sites are numbered by element in the order of the structure's list, and are given only where an element's atoms differ by 0.05 e or more.", "A Bader charge is not an oxidation state: in a salt it's usually smaller, and in an alloy it also counts how the atoms share the space.", "Our own script averages the atoms' charges, and gives any maximum of the density on a bond between two like atoms of a non-metal or metalloid to those atoms.", "The remaining notes are on the crystal's structure and ground state.", "In our tests on oxides of divalent Mn or Ni, the gap in r²SCAN with a U was mostly too narrow, by up to 1.8 eV.", "r²SCAN+U can choose the wrong magnetic order, or give one to a crystal that really has none."], "structure": {"cell": {"a": 5.043, "b": 8.433, "c": 8.273, "beta": 116.54}, "sites": [["Mn", "2a", 0, 0, 0], ["H", "4e", 0.4341, 0.0166, 0.6514], ["S", "4e", 0.3367, 0.6788, 0.2751], ["O", "4e", 0.0841, 0.6254, 0.3008], ["O", "4e", 0.3055, 0.6549, 0.7171], ["O", "4e", 0.3342, 0.5871, 0.1104], ["O", "4e", 0.38, 0.1507, 0.0682]], "relaxed_in": "r²SCAN+U (U = 1.7 eV on Mn)", "starting_structure": "a calculated one from the Materials Project"}, "values": {"mean_charges_e": {"Mn": 1.67, "H": 0.66, "S": 4.08, "O": -1.39}, "charges_of_unlike_sites_e": {"O1": -1.42, "O2": -1.43, "O3": -1.3, "O4": -1.42}, "mean_basin_volumes_Å3": {"Mn": 10.0, "H": 1.7, "S": 3.5, "O": 16.7}}, "ground_state": {"method": "r²SCAN+U", "program": "our DFT code", "energy_above_hull_meV_per_atom": 0, "magnetic_order": "antiferromagnetic"}, "notes_on_the_results": {"notes": ["The basins leave out 2% of the cell, where the density is under 0.001 electrons per bohr³."]}, "run_times": {"this_property": ["Our DFT code, r²SCAN+U single point with Bader charges (26 atoms, 144 k-points, spin-polarised): 63 s on 16 vCPUs (AMD EPYC)."]}}